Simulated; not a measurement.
{"formula": "Ag3Au4Ga2", "space_group": "C2/m", "property": "orbital make-up of the electronic states", "method": {"name": "r²SCAN, with Löwdin's projections of the states", "program": "our DFT code", "known_error": "In our tests on 61 crystals, our DFT code and VASP agreed within 0.05 eV on a centre and 1 point on a share nine times in ten, but another choice of orbitals often changes a share by 10 to 60% of itself, and typically moves a centre by 0.1 eV, or by 0.3 for an early metal's d and 0.7 for a metal's p."}, "notes": ["Our DFT code projects the states on free atoms' orbitals, made orthogonal by Löwdin's method, and our own script averages over energy, so counts and shares are approximate.", "A shell's centre is the mean energy of the middle 80% of its filled states, over all its element's atoms, and its marks are the means around their 10% and 90% points. Its count includes its share of the bonds, so a formally empty shell has one too.", "Energies are from the Fermi level, and states are counted down to −12 eV, or −17 for Ga 4s and Ga 4p. A shell may have gaps between its marks, so its centre is a mean and needn't be a level. Weight in a distant band can pull a mark far out, and the centre too.", "Densities of states are of both spins, and are converged to about 5%, except beside narrow peaks and in dips. Those at the Fermi level are averaged over about 0.1 eV, so beside a steep edge they take in its tail.", "The rest of the states lies in shells that aren't named, such as most elements' outer s, or in no orbital, as between the atoms. Most metals' empty p shells aren't projected on, so their neighbours' counts and shares take in part of that weight.", "These states are calculated without spin–orbit coupling, which would split Au 5d."], "structure": {"cell": {"a": 9.749, "b": 4.587, "c": 8.505, "beta": 125.65}, "sites": [["Ag", "2a", 0, 0, 0], ["Ag", "4i", 0.0086, 0, 0.6709], ["Au", "4i", 0.323, 0, 0.3911], ["Au", "4i", 0.3506, 0, 0.061], ["Ga", "4i", 0.3262, 0, 0.7206]], "relaxed_in": "r²SCAN", "starting_structure": "a calculated one from the Alexandria database"}, "values": {"filled_shells": {"Ag 4d": {"electrons_per_atom": 9.8, "centre_eV": -4.78, "lower_mark_eV": -6.3, "upper_mark_eV": -3.4}, "Au 5d": {"electrons_per_atom": 9.7, "centre_eV": -4.78, "lower_mark_eV": -6.4, "upper_mark_eV": -3.1}, "Ga 4s": {"electrons_per_atom": 1.4, "centre_eV": -6.74, "lower_mark_eV": -9.4, "upper_mark_eV": -1.2}, "Ga 4p": {"electrons_per_atom": 2.5, "centre_eV": -3.92, "lower_mark_eV": -7.1, "upper_mark_eV": -0.5}}, "states_at_the_fermi_level_per_eV_per_atom": 0.26, "mean_states_per_eV_per_atom_in_ranges_from_the_fermi_level": {"−1.5 to 0 eV": 0.29, "−0.3 to 0 eV": 0.27, "0 to 0.3 eV": 0.25, "0 to 1.5 eV": 0.24}, "shares_at_the_fermi_level_percent": {"Ga 4p": 35, "Au 5d": 14, "Ga 4s": 10, "Ag 4d": 7, "the rest": 35}, "states_at_the_fermi_level_per_eV_per_atom_of_its_element": {"Ag 4d": 0.052, "Au 5d": 0.08, "Ga 4s": 0.11, "Ga 4p": 0.42}}, "ground_state": {"method": "r²SCAN", "program": "our DFT code", "energy_above_hull_meV_per_atom": 15, "magnetic_order": "none"}, "notes_on_the_results": {"notes": ["Within 1.5 eV of the Fermi level the density of states, per eV and atom and averaged over about 0.1 eV, is highest (0.31) at −1.35 eV. Within 1.5 eV of the Fermi level it is lowest (0.22) at +0.55 eV."]}, "run_times": {"this_property": ["Our DFT code, r²SCAN single point with density of states (9 atoms, 9×9×9 k-mesh, 17×17×17 k-mesh for the density of states): 92 s on 16 vCPUs (AMD EPYC)."]}}